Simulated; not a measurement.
{"formula": "RaMg2(AsO4)2", "space_group": "R-3", "property": "relaxed structure and formation energy", "method": {"name": "r²SCAN", "program": "dft", "known_error": "On oxides and halides in our tests, it missed measured formation enthalpies by 0.07 eV per atom and volumes by 1% on average."}, "notes": ["A learned potential took the relaxation's first steps, and DFT finished it. No distortion of lower symmetry was looked for, except any that an order of spins or orbitals brings, so the crystal may be unstable against one.", "The values with spin–orbit coupling rest on a further run, with no atom moved. All the others leave it out.", "The hull is built from a list of measured and predicted phases of these elements, in the same method. Most of those were relaxed by a learned potential and then loosely by DFT, which in a few left the potential's cell as it was.", "A label such as O1 counts that element's sites, in the structure's order.", "The formation energy is relative to bcc Ra, hcp Mg, black As (not its usual form) and O₂ molecules.", "Our list of phases has no other structure of this formula, so none was compared.", "Nearly all the compounds of Ra from which the hull is built are copies of like elements' compounds, so a missing competing phase is likelier than usual.", "Radium has no stable isotope, so this crystal is radioactive.", "The gap in r²SCAN is typically 20 to 30% too narrow, by our tests."], "structure": {"cell": {"a": 5.018, "c": 24.172}, "sites": [["Ra", "3a", 0, 0, 0], ["Mg", "6c", 0, 0, 0.1695], ["As", "6c", 0, 0, 0.4288], ["O", "6c", 0, 0, 0.36], ["O", "18f", 0.0064, 0.3495, 0.2154]], "relaxed_in": "r²SCAN", "before_relaxation": {"source": "a guess, made by putting other elements into another crystal's structure, with its cell estimated from like compounds, by learned potentials and a fit to DFT's volumes", "space_group": "R-3", "cell": {"a": 5.069, "c": 23.56}, "sites": [["Ra", "3a", 0, 0, 0], ["Mg", "6c", 0, 0, 0.1708], ["As", "6c", 0, 0, 0.4273], ["O", "6c", 0, 0, 0.3565], ["O", "18f", 0.0061, 0.3512, 0.2164]]}}, "values": {"formation_energy_eV_per_atom": -2.343, "energy_above_hull_meV_per_atom": 0, "cohesive_energy_eV_per_atom": 4.91, "band_gap_eV": 4.51, "gap_is_direct": true, "least_direct_gap_eV": 4.51, "density_g_per_cm3": 5.22, "volume_Å3_per_atom": 13.52, "magnetic_order": "none", "formation_energy_with_spin_orbit_eV_per_atom": -2.341, "band_gap_with_spin_orbit_eV": 4.45, "least_direct_gap_with_spin_orbit_eV": 4.45, "dimensions_of_bonding": 3, "is_polar": false, "nearest_neighbours_Å": {"As–O": 1.66, "Mg–O": 2.06, "Ra–O": 2.97}, "neighbours": {"Ra": "12 O (6 at 2.97 and 6 at 3.30 Å)", "Mg": "6 O (3 at 2.06 and 3 at 2.08 Å) [MgO₆ octahedron, angles 87 to 94°]", "As": "4 O (1 at 1.66 and 3 at 1.71 Å) [AsO₄ tetrahedron]", "O1": "1 As at 1.66 Å and 3 Ra at 2.97 Å", "O2": "1 As at 1.71 Å, 2 Mg at 2.06 and 2.08 Å and 1 Ra at 3.30 Å"}, "shortest_distances_of_other_pairs_Å": {"Mg–Mg": 2.9}, "lowest_mixture_of_other_formulas": [{"formula": "Mg3(AsO4)2", "space_group": "I-4", "share_of_atoms": 0.667, "formation_energy_eV_per_atom": -2.233, "structure_is_from": "the Materials Project"}, {"formula": "Ra3(AsO4)2", "space_group": "R-3m", "share_of_atoms": 0.333, "formation_energy_eV_per_atom": -2.455, "structure_is_by_analogy": true}], "energy_above_that_mixture_meV_per_atom": -36}, "notes_on_the_results": {"notes": ["Through its 12 O, Ra shares faces with 2 Mg, edges with 6 Ra and 6 As, and corners with 6 Mg. Through its 6 O, Mg shares a face with 1 Ra, edges with 3 Mg, and corners with 3 Ra and 6 As. Through its 4 O, As shares edges with 3 Ra, and corners with 6 Mg.", "The relaxed crystal is itself among the listed phases, one built by analogy with a form of BaMg₂As₂O₈.", "No moments survive from a start with parallel spins.", "The band gap is direct, at Γ."]}, "run_times": {"relaxation_and_ground_state": ["The learned potential PET-MAD, first guess at the structure, which DFT may not use (13 atoms): 10 s on 4 vCPUs (AMD EPYC).", "r²SCAN single point, 3 runs (13 atoms): from 8 s (32 k-points) to 40 s (256 k-points) on 4 vCPUs (Intel Xeon), summing to 77 s.", "r²SCAN relaxation (13 atoms, 64 k-points, 8 steps): 54 s on 4 vCPUs (Intel Xeon).", "r²SCAN single point with band energies, 2 runs (13 atoms, 64 k-points): 9 s (bands at 3 k-points) and 24 s (bands at 68 k-points) on 4 vCPUs (Intel Xeon).", "r²SCAN+SOC single point with band energies (13 atoms, 32 k-points, bands at 8 k-points): 14 s on 16 vCPUs (Intel Xeon).", "Together these used 15 vCPU-minutes."]}}